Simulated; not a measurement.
{"formula": "In2AsP", "space_group": "P-4m2", "property": "point defect", "of": {"defect": "As on P's site"}, "method": {"name": "r²SCAN+rVV10 supercell at one k-point, searched from several starting structures in PBEsol, corrected for its size, and set against HSE06's band edges", "program": "VASP 6.6.1, with our DFT code for the band edges and the permittivity, and pydefect 0.10.1 for the correction", "known_error": "This sort of defect wasn't checked systematically, but donors' levels deeper than 0.1 eV were 0.4 eV from measured ones on average, and anion vacancies' 0.6 eV; formation energies were 0.5 eV off for Schottky and Frenkel pairs, nearly all in halides, and a like calculation of neutral oxygen vacancies was 0.8 eV off."}, "notes": ["Charges from +2 to −2 were calculated, in a supercell of 48 atoms whose images lie 11.2 Å apart. There, at one mean-value k-point, away from Γ, VASP relaxed 14 defect structures with PBEsol, and then, with r²SCAN+rVV10, the best at each charge that the defect held. A relaxation stops, often at its first step in the second functional, once it is predicted to gain under 4 meV more in the first or 8 meV in the second, and that gain is counted. One that runs out of steps may have up to 50 meV left. The size correction (after Kumagai and Oba) uses a static permittivity of 13.9 to 14.0 by axis.", "An electron that might trap itself beside it wasn't sought. Only the nearest neighbours are listed, so longer bonds may be left out."], "caution": "Some of these results are doubtful; see the notes after them.", "structure": {"cell": {"a": 4.231, "c": 5.98}, "sites": [["In", "2g", 0, 0.5, 0.2578], ["As", "1a", 0, 0, 0], ["P", "1c", 0.5, 0.5, 0.5]], "relaxed_in": "r²SCAN+rVV10", "starting_structure": "a calculated one from the Materials Project"}, "values": {"host_band_gap_eV": 0.88, "stable_charges": [0], "transition_levels": [], "formation_energy_with_fermi_level_at_valence_band_top_eV": {"0": -0.04}, "formation_energy_with_fermi_level_in_mid_gap_eV": -0.04, "growth_for_these_energies": {"favours_the_defect": "most", "chemical_potentials_from_elements_at_0_K_eV": {"As": -0.01, "P": 0.0}, "in_equilibrium_with": ["solid InAs from the Materials Project"]}}, "ground_state": {"method": "r²SCAN+rVV10", "program": "our DFT code", "energy_above_hull_meV_per_atom": 5, "magnetic_order": "none"}, "notes_on_the_results": {"notes": ["Aligned by the mean electrostatic potential, HSE06's valence-band top lies 0.18 eV below r²SCAN+rVV10's, and its conduction-band bottom 0.14 eV above r²SCAN+rVV10's, whose gap is 0.56 eV with the supercell's settings. Unless it is said below, a deep level stays put while those edges move, so its depth changes by that edge's shift.", "The defect is neutral at every Fermi level, with no level in the gap.", "At a charge of 0, it has 4 In at 2.62 Å, where P had 4 In at 2.56 Å.", "These energies put the crystal 5 meV per atom above its competing phases of other formulas, which is within the functional's error, so it is taken as level with them, which narrows the chemical potentials' range or fixes them.", "With the Fermi level at the valence-band top, the formation energy is 1.66 eV at a charge of +2. By these runs that charge is never stable, and in a larger cell the defect may not keep it.", "When neutral it costs about nothing, so it mixes freely with the host.", "Another form of this crystal is 3 meV per atom lower, so this one may be unstable to a distortion that this supercell can't hold.", "The remaining notes are on the crystal's structure and ground state.", "At its size, the gap in r²SCAN+rVV10 is typically 20 to 40% too narrow, by our tests, and can be under half the real one."]}, "run_times": {"this_property": ["Our DFT code, r²SCAN single point, 2 runs (4 atoms): 4 s (96 k-points) and 6 s (392 k-points) on 4 vCPUs (AMD EPYC).", "Our DFT code, r²SCAN single point with band energies, 3 runs (4 atoms): from 6 s (216 k-points, bands at 3 k-points) to 10 s (216 k-points, bands at 123 k-points) on 4 vCPUs (AMD EPYC), summing to 22 s.", "Our DFT code, HSE06 single point (4 atoms, 245 k-points): 21 s on 16 vCPUs (AMD EPYC).", "Our DFT code, r²SCAN DFPT Γ-point phonons, permittivity and Born charges with their ground state (4 atoms, 392 k-points, further k-points of its own for the field's response): 32 s on 16 vCPUs (AMD EPYC).", "pydefect, finite-size charge corrections, 14 runs: 2 to 3 s each on 4 vCPUs (AMD EPYC), summing to 29 s.", "Its runs, timed or not, include those on the perfect crystal, and any on an element, but not those behind its hull of competing phases."]}}